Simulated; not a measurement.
{"formula": "Ba2Pd4AuGe3", "space_group": "P-4m2", "property": "relaxed structure and formation energy", "method": {"name": "r²SCAN", "program": "dft", "known_error": "On alloys and other crystals with few anions or none in our tests, it missed measured formation enthalpies by 0.05 eV per atom and volumes by 1.5% on average. Its competing phases and elements may have used any of our builds. Put on one zero, their energies agreed within 0.13 meV per atom in nine of ten, but about one magnetic run in fifty ended in another state."}, "notes": ["A learned potential took the relaxation's first steps, and DFT finished it. No distortion of lower symmetry was looked for, except any that an order of spins or orbitals brings, so the crystal may be unstable against one.", "The values with spin–orbit coupling rest on a further run, with no atom moved. All the others leave it out.", "The hull is built from a list of measured and predicted phases of these elements, in the same method. Most of those were relaxed by a learned potential and then loosely by DFT, which in a few left the potential's cell as it was.", "In our tests the cohesive energies of 22 transition metals missed by 0.4 eV per atom on average, and a compound carries its elements' errors in proportion.", "The states at the Fermi level are averaged over about 0.1 eV.", "A label such as Pd1 counts that element's sites, in the structure's order.", "The formation energy is relative to bcc Ba, fcc Pd (ferromagnetic in r²SCAN, unlike the real metal; the moments lower that metal by about 10 meV per Pd atom), fcc Au and diamond Ge.", "Our list of phases has no other structure of this formula, so none was compared."], "values": {"formation_energy_eV_per_atom": -0.634, "energy_above_hull_meV_per_atom": 86, "cohesive_energy_eV_per_atom": 4.19, "band_gap_eV": 0.0, "states_at_fermi_level_per_eV_per_atom": 0.49, "unenhanced_sommerfeld_coefficient_mJ_per_K2_per_mol_of_atoms": 1.16, "density_g_per_cm3": 8.65, "volume_Å3_per_atom": 21.42, "magnetic_order": "none", "formation_energy_with_spin_orbit_eV_per_atom": -0.631, "band_gap_with_spin_orbit_eV": 0.0, "states_at_fermi_level_with_spin_orbit_per_eV_per_atom": 0.5, "dimensions_of_bonding": 3, "is_polar": false, "nearest_neighbours_Å": {"Pd–Ge": 2.54, "Pd–Au": 2.71, "Ba–Pd": 3.39}, "neighbours": {"Ba": "8 Pd (4 at 3.39 and 4 at 3.48 Å), 2 Au at 3.41 Å and 6 Ge (2 at 3.41 and 4 at 3.54 Å) [1 more Ge at 3.78 Å]", "Pd1 and Pd2": "4 Ge at 2.55 Å, 4 Pd at 3.22 Å and 4 Ba at 3.48 Å", "Pd3": "3 Ge (1 at 2.54 and 2 at 2.71 Å), 2 Au at 2.71 Å and 4 Ba at 3.39 Å", "Au": "4 Pd at 2.71 Å, 4 Ge at 3.22 Å and 4 Ba at 3.41 Å [distorted cuboctahedron]", "Ge1": "4 Pd at 2.71 Å, 4 Au at 3.22 Å and 4 Ba at 3.41 Å [distorted cuboctahedron]", "Ge2": "5 Pd (1 at 2.54 and 4 at 2.55 Å) and 4 Ba at 3.54 Å [1 more Ba at 3.78 Å]"}, "shortest_distances_of_other_pairs_Å": {"Ge–Ge": 3.96}, "lowest_mixture_of_other_formulas": [{"formula": "Ba2Pd5Ge4", "space_group": "Cmce", "share_of_atoms": 0.55, "formation_energy_eV_per_atom": -0.709, "structure_is_from": "the Materials Project"}, {"formula": "BaPd5Ge3", "space_group": "Cmcm", "share_of_atoms": 0.225, "formation_energy_eV_per_atom": -0.649, "structure_is_from": "Alexandria"}, {"formula": "BaAu2", "space_group": "P6/mmm", "share_of_atoms": 0.15, "formation_energy_eV_per_atom": -0.816, "structure_is_from": "the Materials Project"}, {"formula": "BaPdGe", "space_group": "P2_13", "share_of_atoms": 0.075, "formation_energy_eV_per_atom": -0.822, "structure_is_by_analogy": true}], "energy_above_that_mixture_meV_per_atom": 86}, "structure": {"cell": {"a": 4.552, "c": 10.335}, "sites": [["Ba", "2g", 0, 0.5, 0.2549], ["Pd", "1a", 0, 0, 0], ["Pd", "1b", 0.5, 0.5, 0], ["Pd", "2g", 0, 0.5, 0.6431], ["Au", "1c", 0.5, 0.5, 0.5], ["Ge", "1d", 0, 0, 0.5], ["Ge", "2g", 0, 0.5, 0.8887]], "relaxed_in": "r²SCAN", "before_relaxation": {"source": "a calculated one from the Alexandria database", "space_group": "P-4m2", "cell": {"a": 4.572, "c": 10.515}, "sites": [["Ba", "2g", 0, 0.5, 0.2542], ["Pd", "1a", 0, 0, 0], ["Pd", "1b", 0.5, 0.5, 0], ["Pd", "2g", 0, 0.5, 0.6445], ["Au", "1c", 0.5, 0.5, 0.5], ["Ge", "1d", 0, 0, 0.5], ["Ge", "2g", 0, 0.5, 0.8881]]}}, "notes_on_the_results": {"notes": ["No lower state came from starting with parallel spins."]}, "run_times": {"relaxation_and_ground_state": ["The learned potential PET-MAD, first guess at the structure, which DFT may not use (10 atoms): 12 s on 4 vCPUs (Intel Xeon).", "r²SCAN single point, 5 runs (10 atoms): from 12 s (144 k-points, light settings) to 24 s (432 k-points) on 4 vCPUs (AMD EPYC), summing to 90 s.", "r²SCAN relaxation, 2 runs (10 atoms, 5 steps): 11 s (192 k-points) and 18 s (432 k-points) on 16 vCPUs (AMD EPYC).", "r²SCAN single point with band energies (10 atoms, 216 k-points, bands at 121 k-points): 22 s on 16 vCPUs (AMD EPYC).", "r²SCAN single point with density of states (10 atoms, 147 k-points, 1,176-point k-mesh for the density of states): 23 s on 16 vCPUs (Intel Xeon).", "r²SCAN+SOC single point with density of states (10 atoms, 147 k-points, 1,176-point k-mesh for the density of states): 62 s on 16 vCPUs (AMD EPYC).", "Together these used 43 vCPU-minutes."]}}